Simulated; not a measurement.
{"material": "amorphous As₅Te₇₈S₁₁Se₆", "nominal_atomic_percent": {"As": 5.0, "S": 11.0, "Se": 6.0, "Te": 78.0}, "how_its_cells_were_made": "A learned potential (a NEP) cooled 6 melts of about 100 atoms (starting temperature 1200 K) at 0.7 K/ps, under 0.3 GPa, and another, PET-MAD, annealed them. VASP, in r²SCAN+rVV10 without spin, then relaxed each glass's atoms and volume at 0 K. The melts were cooled under a load, which was chosen to bring six trial glasses near their measured densities. So fast a quench leaves more disorder than a real glass has, and the composition may really crystallise or unmix.", "cell": "Number 4 of 6. One cell's values scatter about the glass's.", "atoms_in_the_cell": {"As": 6, "S": 11, "Se": 6, "Te": 79}, "structure": {"method": "A learned potential's quench, last relaxed in r²SCAN+rVV10 by our DFT code.", "cubic_cell_side_angstrom": 15.213, "positions_angstrom": {"As": [[9.59, 0.93, 3.42], [7.7, 11.25, 12.61], [6.51, 15.01, 4.79], [4.94, 15.11, 9.8], [5.01, 12.26, 14.13], [3.86, 2.95, 9.62]], "S": [[6.79, 10.94, 14.74], [6.26, 14.03, 6.87], [7.42, 12.13, 3.11], [6.51, 2.04, 5.26], [14.62, 4.87, 14.38], [7.27, 9.96, 8.61], [6.11, 12.82, 12.16], [9.23, 12.87, 12.99], [5.07, 1.58, 8.29], [8.77, 14.94, 5.18], [3.23, 0.98, 10.8]], "Se": [[10.93, 14.4, 2.49], [2.87, 12.99, 9.92], [2.49, 1.03, 3.88], [5.57, 14.15, 0.4], [7.6, 0.7, 2.01], [9.19, 4.3, 13.27]], "Te": [[12.35, 11.98, 10.35], [0.03, 0.05, 10.55], [4.32, 10.99, 9.87], [2.71, 5.83, 2.93], [0.28, 2.61, 13.93], [13.75, 5.21, 5.23], [4.71, 12.19, 6.46], [11.71, 2.27, 5.65], [0.63, 15.02, 7.71], [0.38, 7.71, 10.35], [5.12, 6.77, 10.18], [4.83, 5.18, 7.61], [6.5, 1.11, 11.96], [9.15, 1.23, 11.02], [2.56, 3.95, 14.98], [11.24, 6.28, 8.11], [0.34, 8.71, 1.99], [14.93, 11.37, 11.32], [4.06, 1.58, 14.84], [12.66, 2.29, 8.2], [7.63, 7.74, 9.45], [0.73, 14.73, 0.9], [11.14, 8.43, 0.36], [8.48, 2.48, 15.1], [7.94, 13.3, 1.24], [9.06, 7.61, 2.99], [1.86, 5.8, 11.65], [1.92, 10.19, 6.19], [3.27, 10.01, 12.33], [10.38, 5.14, 2.39], [4.02, 11.51, 2.17], [1.33, 14.16, 4.84], [9.4, 12.93, 9.01], [13.21, 7.92, 11.88], [0.64, 2.89, 4.22], [1.61, 8.2, 14.88], [0.43, 12.04, 7.99], [8.97, 0.6, 8.38], [5.87, 3.74, 11.28], [9.72, 4.36, 5.75], [14.41, 7.94, 5.73], [3.63, 7.79, 4.8], [5.18, 8.09, 12.92], [13.79, 13.6, 14.83], [13.94, 14.59, 3.74], [12.53, 14.93, 10.63], [6.28, 9.89, 6.14], [4.79, 3.46, 4.13], [14.64, 4.31, 8.09], [9.66, 4.83, 9.89], [13.02, 12.06, 6.92], [12.29, 1.96, 12.71], [10.77, 11.08, 0.98], [11.84, 8.56, 4.79], [13.34, 11.92, 4.2], [10.05, 9.28, 6.93], [12.16, 4.52, 14.16], [12.37, 5.36, 11.35], [9.71, 12.05, 6.41], [11.34, 11.72, 13.49], [11.71, 8.88, 9.35], [0.71, 3.28, 11.13], [12.46, 2.76, 1.49], [2.27, 6.06, 6.99], [7.62, 6.77, 5.26], [2.13, 15.07, 13.71], [3.97, 6.96, 0.69], [6.08, 3.92, 0.23], [9.68, 8.24, 13.22], [7.83, 6.38, 14.11], [1.4, 2.69, 6.93], [1.38, 11.19, 2.89], [2.95, 8.74, 8.37], [6.65, 5.12, 2.88], [13.11, 5.72, 2.49], [11.4, 0.57, 15.21], [8.05, 3.57, 7.86], [5.41, 9.32, 3.18], [14.55, 10.92, 14.04]]}}, "density": {"method": "The volume that VASP's r²SCAN+rVV10 gave after the learned potential's quench.", "known_error": "It was about 4% under the measured density in 32 chalcogenide glasses and films.", "g_per_cm3": 5.36}, "thermal_conductivity": {"method": "Calculated by the harmonic theory of Allen and Feldman, in r²SCAN+rVV10 without spin, by our plane-wave PAW DFT code. That relaxed the cell's atoms again at its volume, to 0.003 eV/Å, and found its force constants by perturbation theory, at 300 eV and Γ. They were interpolated to 4×4×4 wavevectors. The long-ranged forces of the Born charges are left out in this cell, where the filled and empty levels at that k-point, which may be a defect's, lie within 0.5 eV, and the levels there are smeared by 0.05 eV. A mode's diffusivity sums its couplings to the others by the heat flux, and we gave that sum's delta function a Gaussian's standard deviation of 0.27 meV, which is four spacings of the lower half of the modes. The modes have Bose–Einstein statistics, and the structure is frozen at every temperature. Anharmonicity, the long free paths of sound waves, any electrons' heat and a film's interfaces are left out.", "known_error": "It usually reads low, and it failed its check on changes. For about 35 chalcogenide glasses and films at room temperature, it gave a median of about 0.75 of the measured value, and 0.6 to 1.15 for eight in ten. Most bulk selenides read about 0.7, as did Ge₂Sb₂Te₅, the best-measured film, while one laboratory's films and two Te-rich glasses mostly read high. It followed the changes among bulk Ge–Ga–Se glasses, but among like tellurides it did worse than assuming none. Other temperatures are unchecked, and many such glasses soften or crystallise below 600 K.", "cautions": ["Some of these results are doubtful; see the notes after them."], "at_300_k_w_per_m_k": 0.144, "along_x_y_and_z_at_300_k_w_per_m_k": [0.141, 0.16, 0.131], "by_temperature_w_per_m_k": {"100 K": 0.136, "150 K": 0.141, "200 K": 0.143, "250 K": 0.144, "300 K": 0.144, "400 K": 0.145, "500 K": 0.145, "600 K": 0.145}, "notes_on_the_results": {"cautions": ["In this cell, some interpolated modes away from Γ are imaginary, and are left out."]}}, "run_times": ["r²SCAN+rVV10 relaxation, perturbation theory and Allen–Feldman sums in our DFT code (102 atoms): 3,268 s on 16 vCPUs (AMD EPYC)."]}